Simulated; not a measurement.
{"formula": "NaSc(SeO3)2", "space_group": "Pnma", "property": "the band gap in LAK, TASK, mTASK or HLE17, semilocal stand-ins for a hybrid", "method": {"name": "a meta-GGA made for gaps, starting from the crystal as relaxed in r²SCAN", "program": "VASP 6.6.1", "settings": {"functional": "LAK"}, "run_in": "LAK", "in_general": "Each meta-GGA is self-consistent on the ground state's structure and magnetic order, without spin–orbit coupling. Against measured gaps, our mean signed errors for s–p semiconductors and for insulators over 4.5 eV were: TASK +0.1 and −0.5 eV, mTASK +0.4 and +0.5, LAK −0.2 and −2.4, HLE17 −0.3 and −1.7, and r²SCAN −0.6 and −2.5. All were low for oxides with empty d shells, and TASK averaged −0.7 in oxides and fluorides. VASP gives the levels, and our own scripts find the band edges. Any check in GPAW calls Libxc through a wrapper of our own for LAK and HLE17, and makes some of its PAW files afresh."}, "values": {"band_gap_in_LAK_in_eV": 4.41, "excess_of_the_least_direct_gap_over_the_band_gap_in_LAK_in_eV": 0.07}, "structure": {"cell": {"a": 12.793, "b": 5.497, "c": 8.149}, "sites": [["Na", "4c", 0.1073, 0.25, 0.0129], ["Sc", "4c", 0.4008, 0.25, 0.2008], ["Se", "4c", 0.2081, 0.25, 0.4952], ["Se", "4c", 0.4293, 0.25, 0.7826], ["O", "4c", 0.336, 0.25, 0.4383], ["O", "4c", 0.476, 0.25, 0.9766], ["O", "8d", 0.0037, 0.5131, 0.1974], ["O", "8d", 0.2102, 0.0079, 0.625]], "relaxed_in": "r²SCAN", "starting_structure": "a measured one from the Crystallography Open Database"}, "notes_on_the_results": {"notes": ["Band gap in LAK, by VASP, on the structure that r²SCAN gave: 4.41 eV, indirect, from Γ to the zone-boundary point k = (0, 0, 0.5). The least direct gap is 4.48 eV, at Γ. Here k is in the reciprocal axes of the conventional cell.", "Band gap in r²SCAN itself, by our DFT code in the ground state: 4.32 eV, indirect, from Γ to the zone-boundary point k = (0, 0, 0.5)."]}, "run_times": {"this_calculation": ["VASP, LAK ground state and band-edge search (40 atoms, 24 k-points): 39 min on 16 vCPUs (Intel Xeon)."]}}